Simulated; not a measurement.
{"formula": "Na2Ni(SO4)2·4H2O", "space_group": "P2_1/c", "property": "band gap and magnetic moments under pressure", "method": {"name": "r²SCAN+U (U = 2.4 eV on Ni), from cells of slightly less and more volume with the shape and atoms relaxed, at 0 K", "program": "dft", "known_error": "In our tests of r²SCAN on nine mostly stiff crystals without moments, the gap's dE/d ln V was on average 1.0 eV from the measured one and its dE/dP 7 meV per GPa, though a soft crystal's error per GPa can be many times that, and those tests say nothing of a magnet's slopes."}, "notes": ["The remaining notes are on the crystal's structure and ground state.", "In our tests on oxides of divalent Mn or Ni, the gap in r²SCAN with a U was mostly too narrow, by up to 1.8 eV.", "r²SCAN+U can choose the wrong magnetic order, or give one to a crystal that really has none."], "caution": "The crystal's structure or ground state is in some doubt; see the notes after the results.", "values": {"gap_slope_with_pressure_meV_per_GPa": 54.6, "gap_slope_with_log_volume_eV": -2.17, "least_direct_gap_slope_with_log_volume_eV": -2.72, "log_moment_slope_with_log_volume": -0.01, "hydrostatic_bulk_modulus_GPa": 39.8}, "structure": {"cell": {"a": 5.468, "b": 8.162, "c": 11.006, "beta": 99.78}, "sites": [["Na", "4e", 0.1215, 0.0726, 0.3637], ["Ni", "2a", 0, 0, 0], ["H", "4e", 0.2361, 0.7249, 0.0122], ["H", "4e", 0.2208, 0.6364, 0.3432], ["H", "4e", 0.2308, 0.0551, 0.8202], ["H", "4e", 0.3233, 0.6925, 0.637], ["S", "4e", 0.3771, 0.2146, 0.6365], ["O", "4e", 0.1211, 0.5354, 0.336], ["O", "4e", 0.1736, 0.7126, 0.5764], ["O", "4e", 0.2113, 0.0846, 0.5796], ["O", "4e", 0.3207, 0.1272, 0.0718], ["O", "4e", 0.3571, 0.2314, 0.7696], ["O", "4e", 0.3589, 0.6737, 0.87]], "relaxed_in": "r²SCAN+U (U = 2.4 eV on Ni)", "starting_structure": "a measured one from the Crystallography Open Database"}, "ground_state": {"method": "r²SCAN+U", "program": "dft", "energy_above_hull_meV_per_atom": 0, "band_gap_eV": 4.75, "magnetic_order": "ferromagnetic", "kind_of_order_is_decided_in_this_method": false}, "notes_on_the_results": {"notes": ["With 2% less and more volume (steps of 0.02 in ln V), and the shape and atoms relaxed, in the same magnetic order, the pressure changes by +0.85 and −0.74 GPa, which is a bulk modulus of 39.8 GPa. Each 1% of volume changes a by 0.31%, b by 0.42% and c by 0.26%, and the angles too.", "The r²SCAN+U gap changes by +44 meV when squeezed and by −43 meV when stretched, so dE/d ln V is −2.17 eV and dE/dP is 54.6 meV per GPa.", "The least direct gap changes by +56 meV when squeezed and by −53 meV when stretched, so its dE/d ln V is −2.72 eV and its dE/dP is 68.4 meV per GPa.", "The integral of the spin density's size, which is 0.08 μB per atom, changes by +0.03% when squeezed and by −0.03% when stretched, so d ln m/d ln V is −0.01. The net moment doesn't change.", "The remaining notes are on the crystal's structure and ground state.", "The magnetic order is undecided, since the lowest states are too close to rank with confidence."]}, "run_times": {"this_property": ["r²SCAN+U relaxation in a fixed cell, 7 runs (50 atoms, 90 k-points, spin-polarised): from 56 s (2 steps) to 2.4 min (7 steps) on 16 vCPUs, summing to 12 min.", "r²SCAN+U single point with band energies, 3 runs (50 atoms, 90 k-points, spin-polarised): from 39 s (bands at 29 k-points) to 57 s (bands at 58 k-points) on 16 vCPUs (AMD EPYC), summing to 2.4 min.", "Together these used 3.8 vCPU-hours."]}}